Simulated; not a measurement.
{"formula": "RuSbO4", "space_group": "P2/c", "property": "refractive index and optical absorption", "method": {"name": "r²SCAN by independent particles, moved to HSE06's gap, without excitons, local fields, phonons or spin–orbit coupling", "program": "dft", "known_error": "We have no test on magnets, and in our tests on 54 other crystals with direct gaps over 1.2 eV, it missed the refractive index measured below the gap by 3% on average."}, "notes": ["Spin–orbit coupling, which is left out, may change the gap and this spectrum.", "The onsets share the error of HSE06's gap. In our one test on a magnet of a 4d or 5d metal HSE06's gap was about 2 eV wider than the measured one, and in 44 magnetic insulators of 3d metals it missed by 0.7 eV on average.", "The remaining notes are on the crystal's structure and ground state.", "The magnetic orders were compared without spin–orbit coupling, which is strong on Ru, and can change which is lowest.", "r²SCAN can choose the wrong magnetic order, or give one to a crystal that really has none."], "caution": "Some of these results are doubtful; see the notes after them.", "values": {"refractive_index_at_long_wavelengths": 2.57, "electronic_permittivity": 6.61, "refractive_index_at_589_nm": 2.95, "refractive_index_at_589_nm_by_polarisation": {"at 29° from b": 2.6, "at 32° from a": 2.9, "at 13° from c": 3.32}, "birefringence_at_long_wavelengths": 0.288, "birefringence_at_589_nm": 0.726, "abbe_number": null, "onset_of_direct_absorption_at_1_per_μm_eV": 1.95, "onset_above_band_gap_eV": 0.23, "onset_of_direct_absorption_at_10_per_μm_eV": 2.32, "direct_absorption_at_589_nm_per_μm": 6.4, "efficiency_of_an_ideal_solar_cell_0.5_μm_thick_by_direct_absorption_percent": 20.4}, "structure": {"cell": {"a": 4.596, "b": 5.641, "c": 5.171, "beta": 90.18}, "sites": [["Ru", "2e", 0, 0.1438, 0.25], ["Sb", "2f", 0.5, 0.6599, 0.25], ["O", "4g", 0.2404, 0.1082, 0.5815], ["O", "4g", 0.2718, 0.3903, 0.0771]], "relaxed_in": "r²SCAN", "starting_structure": "a calculated one from the Open Quantum Materials Database"}, "ground_state": {"method": "r²SCAN", "program": "dft", "energy_above_hull_meV_per_atom": 79, "magnetic_order": "antiferromagnetic"}, "notes_on_the_results": {"notes": ["Every transition is moved up by 1.56 eV, which makes the least direct gap 1.95 eV, as in HSE06. The band gap in HSE06 is 1.72 eV, and without phonons nothing is absorbed between the two.", "The transition across r²SCAN's least direct gap is weak: its Kane energy 2|p|²/m is 0.06 eV, as a mean over polarisations. The first transition at that point whose mean Kane energy is 1 eV or more lies 1.94 eV higher.", "Some polarisation reaches 1 per μm at 1.95 eV, and at 2.10 eV all of them do, a spread of 0.15 eV. The first polarisation lies at 42° from b and the last at 15° from a, 84° apart.", "Up to 9 eV, the mean ε₂, smoothed by 0.1 eV, has peaks of 4.9 at 3.2 eV, 4.8 at 3.7 eV and 6.9 at 8.3 eV.", "Light of 589 nm lies above the direct gap, so the index there is the real part of a complex one, which we haven't tested and which can change fast with the wavelength. The mean index doesn't rise from 656 nm to 486, where it is 3.03 and 2.72, so it has no Abbe number.", "Sunlight (AM1.5G) offers 22.0 mA/cm² above the band gap of 1.72 eV, of which a film 500 nm thick on a mirror, with no reflection at its front, absorbs 15.8 by direct transitions. With only the radiative loss of a perfect absorber with that gap, a film's efficiency would be 20.4%. That is as uncertain as the absorption near the edge.", "The shift exceeds the gap that it corrects, so the strength of the absorption near the edge is uncertain. Where that absorption is strong, the index is uncertain too, even at long wavelengths. In a magnet one shift for all transitions is crude, and those within an ion's own shell, which colour many such crystals, are missing. Its magnetic order, with its orbitals, has less symmetry than the given structure, and so adds to any difference between polarisations. Domains, or warmth, would average that part out. If p, d or f levels of Sb form a band edge, spin–orbit coupling mixes them, which can brighten a weak or forbidden transition, though not one that parity forbids, and can shrink the spread between polarisations.", "HSE06 can hold up moments and open a false gap in a compound of a 4d or 5d metal that is really a metal, as many ruthenates and molybdates are.", "The remaining notes are on the crystal's structure and ground state.", "The crystal lies 79 meV per atom above another structure of this formula, one from Alexandria in space group I4_1md.", "In its magnetic order, a distortion strains the crystal by up to 1.0% and shifts atoms by up to 0.03 Å, which is averaged out in the structure that is given.", "Without a U, the gap in r²SCAN of a compound with moments on an open d shell can be several times too narrow."]}, "run_times": {"this_property": ["HSE06 single point with band energies (24 atoms, 36 k-points, bands at 8 k-points, spin-polarised): 92 s on 16 vCPUs (Intel Xeon).", "r²SCAN single point with independent-particle optics (24 atoms, 192 k-points, 48-point k-mesh for the optics, 193 bands, k·p interpolation between the k-points, spin-polarised): 43 s on 16 vCPUs (AMD EPYC).", "r²SCAN single point with independent-particle optics (24 atoms, 192 k-points, 1 k-point for the optics, 48 empty bands, spin-polarised): 83 s on 16 vCPUs (Intel Xeon).", "Together these used 58 vCPU-minutes."]}}